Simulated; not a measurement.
{"formula": "KBeTiS3", "space_group": "Cmcm", "property": "orbital make-up of the electronic states", "method": {"name": "r²SCAN, with Löwdin's projections of the states", "program": "our DFT code", "known_error": "In our tests on 61 crystals, our DFT code and VASP agreed within 0.05 eV on a centre and 1 point on a share nine times in ten, but another choice of orbitals often changes a share by 10 to 60% of itself, and typically moves a centre by 0.1 eV, or by 0.3 for an early metal's d and 0.7 for a metal's p."}, "notes": ["Our DFT code projects the states on free atoms' orbitals, made orthogonal by Löwdin's method, and our own script averages over energy, so counts and shares are approximate.", "A shell's centre is the mean energy of the middle 80% of its filled states, over all its element's atoms, and its marks are the means around their 10% and 90% points. Its count includes its share of the bonds, so a formally empty shell has one too.", "Energies are from the Fermi level, and states are counted down to −17 eV. A shell may have gaps between its marks, so its centre is a mean and needn't be a level. Weight in a distant band can pull a mark far out, and the centre too.", "Densities of states are of both spins, and are converged to about 5%, except beside narrow peaks and in dips. Those at the Fermi level are averaged over about 0.1 eV, so beside a steep edge they take in its tail.", "The empty d shell of K isn't projected on, though those of Ca, Sr and Ba are. So the other atoms' figures take in part of that weight, and can read up to about a fifth higher than they would beside one of those three.", "The rest of the states lies in shells that aren't named, such as most elements' outer s, or in no orbital, as between the atoms. Most metals' empty p shells aren't projected on, so their neighbours' counts and shares take in part of that weight.", "The remaining notes are on the crystal's structure and ground state.", "r²SCAN can give a metal moments that are too large, or that the real one lacks, and can choose the wrong order."], "caution": "The crystal's structure or ground state is in some doubt; see the notes after the results.", "values": {"filled_shells": {"K 3p": {"electrons_per_atom": 6.0, "centre_eV": -14.86, "lower_mark_eV": -15.2, "upper_mark_eV": -14.4}, "Ti 3d": {"electrons_per_atom": 2.6, "centre_eV": -2.94, "lower_mark_eV": null, "upper_mark_eV": -0.2}, "S 3p": {"electrons_per_atom": 4.8, "centre_eV": -3.93, "lower_mark_eV": -5.8, "upper_mark_eV": -2.4}}, "states_at_the_fermi_level_per_eV_per_atom": 0.1, "mean_states_per_eV_per_atom_in_ranges_from_the_fermi_level": {"−1.5 to 0 eV": 0.11, "−0.3 to 0 eV": 0.3, "0 to 0.3 eV": 0.092, "0 to 1.5 eV": 0.43}, "shares_at_the_fermi_level_percent": {"Ti 3d": 84, "S 3p": 11, "the rest": 5}, "states_at_the_fermi_level_per_eV_per_atom_of_its_element": {"Ti 3d": 0.52, "S 3p": 0.023}}, "structure": {"cell": {"a": 3.583, "b": 14.049, "c": 9.643}, "sites": [["K", "4c", 0, 0.2588, 0.25], ["Be", "4c", 0, 0.5349, 0.25], ["Ti", "4a", 0, 0, 0], ["S", "4c", 0, 0.9456, 0.25], ["S", "8f", 0, 0.3856, 0.5666]], "relaxed_in": "r²SCAN", "starting_structure": "a calculated one from the Open Quantum Materials Database"}, "ground_state": {"method": "r²SCAN", "program": "our DFT code", "energy_above_hull_meV_per_atom": 32, "magnetic_order": "ferromagnetic", "kind_of_order_is_decided_in_this_method": false}, "notes_on_the_results": {"notes": ["Part of Ti 3d lies far down, among the s bands, which pull its lower mark down to −7.6 eV, so that isn't given as a value.", "Within 1.5 eV of the Fermi level the density of states, per eV and atom and averaged over about 0.1 eV, is highest (0.68) at +1.05 eV. Unaveraged, it is under 0.002, as in a gap or a very light band, from about −1.57 to −0.68 eV.", "The remaining notes are on the crystal's structure and ground state.", "The magnetic order is undecided, since an order that lay near or below parallel spins in rougher runs has no final run on this structure.", "A distortion to a lower symmetry strains the crystal by up to 0.3% and shifts atoms by up to 0.03 Å, which is averaged out in the structure that is given.", "The ground state's bands, in r²SCAN, touch or overlap only slightly, and that functional can close a real gap."]}, "run_times": {"this_property": ["Our DFT code, r²SCAN single point with density of states (24 atoms, 100 k-points, 700-point k-mesh for the density of states, spin-polarised): 4.0 min on 16 vCPUs (Intel Xeon)."]}}